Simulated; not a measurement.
{"formula": "Cr3B7O13Cl", "space_group": "F-43c", "property": "lattice thermal conductivity", "of": {"temperature_K": 300}, "method": {"name": "the phonons' Boltzmann equation with three-phonon, four-phonon and isotope scattering but none by spins, and wave-like tunnelling between branches, on forces from r²SCAN+U", "program": "The DFT code, phono3py 4.13 and FourPhonon 1.3, with our own scripts for the force constants", "known_error": "In our test of r²SCAN near 300 K on 7 crystals with such strongly damped phonons, it was typically a factor of 1.4 from the measured value, and mostly too low. None of those was a metal or a magnet, or held hydrogen."}, "notes": ["The conductivity is a mean over directions, for the perfect lattice as it is at 0 K, whether or not that survives to this temperature.", "The force constants were fitted to the forces in 30 randomly displaced supercells, with Born charges found by perturbation theory with PBEsol+U, on the crystal as relaxed in that, with a U of 2.8 eV on Cr.", "The strongest bonds set the cubic forces' share, which says little of a loosely held atom.", "The carriers' medians are weighted by the heat that each mode carries, and that of the free path needn't be the product of the other two. These medians follow whichever modes still carry the heat, so more scattering can raise them.", "Branches are counted from the lowest at each wavevector.", "The phonons' mesh has 125 wavevectors, and a listed mode's share of the heat is that of all its equivalent wavevectors together. The modes nearest Γ also stand for the longer waves that the mesh misses, so their shares, and those of the lowest frequencies, depend on the mesh. The four-phonon rates are sampled at random, so the lifetime and share of a mode that is scattered mostly that way can be far off.", "Tunnelling between branches is in the conductivity, and is left out of the shares of the heat and of the medians.", "The heat capacity and the diffusivity too are the vibrations' alone.", "Wavevectors q are in the reciprocal axes of the conventional cell.", "The remaining notes are on the crystal's structure and ground state.", "In our tests on oxides, the gap in r²SCAN with a U missed measured ones by 0.5 eV on average, and was about as often too wide as too narrow.", "r²SCAN+U can choose the wrong magnetic order, or give one to a crystal that really has none."], "caution": "Some of these results are doubtful; see the notes after them.", "structure": {"cell": {"a": 12.114}, "sites": [["Cr", "24c", 0, 0.25, 0.25], ["B", "24d", 0.25, 0, 0], ["B", "32e", 0.08, 0.08, 0.08], ["O", "8a", 0, 0, 0], ["O", "96h", 0.0189, 0.0966, 0.1797], ["Cl", "8b", 0.25, 0.25, 0.25]], "relaxed_in": "r²SCAN+U (U = 1 eV on Cr)", "starting_structure": "a measured one from the Crystallography Open Database"}, "values": {"conductivity_W_per_m_K": 2.2, "isotopically_pure_conductivity_W_per_m_K": 2.2, "conductivity_in_100_nm_grains_W_per_m_K": 2.1, "frequency_below_which_heat_is_carried_in_100_nm_grains_cm-1": {"50%": 160, "90%": 711}, "percent_of_heat_by_the_lowest_three_branches_in_100_nm_grains": 4, "lattice_thermal_diffusivity_mm2_per_s": 0.91, "isochoric_heat_capacity_MJ_per_m3_K": 2.43, "heat_carriers": {"median_free_path_nm": 2.9, "median_speed_km_per_s": 2.9, "median_lifetime_ps": 0.93, "percent_of_heat_capacity_that_carries_half_the_heat": 2.9}, "frequency_below_which_heat_is_carried_cm-1": {"50%": 152, "90%": 701}, "percent_of_heat_by_frequency_cm-1": {"0 to 100": 36, "100 to 200": 24, "200 to 300": 16, "300 to 400": 5, "400 to 500": 2, "500 to 600": 4, "600 to 700": 4, "700 to 800": 4, "800 to 900": 3, "over 900": 3}, "percent_of_heat_by_branch": {"1": 1, "2": 1, "3": 2, "4": 1, "5": 13, "6": 9, "7 to 144": 73}, "modes_that_carry_the_most_heat": [{"branch": 5, "at": "q = (2/5, 2/5, 0)", "equivalent_wavevectors": 12, "frequency_cm-1": 79, "speed_km_per_s": 4.3, "lifetime_ps": 5.4, "percent_of_heat": 9.6}, {"branch": 8, "at": "q = (2/5, 0, 0)", "equivalent_wavevectors": 6, "frequency_cm-1": 99, "speed_km_per_s": 5.3, "lifetime_ps": 2.7, "percent_of_heat": 4.6}, {"branch": 20, "at": "q = (4/5, 2/5, 0)", "equivalent_wavevectors": 24, "frequency_cm-1": 201, "speed_km_per_s": 4.2, "lifetime_ps": 1.4, "percent_of_heat": 3.5}, {"branch": 6, "at": "q = (2/5, 2/5, 2/5)", "equivalent_wavevectors": 8, "frequency_cm-1": 97, "speed_km_per_s": 3.0, "lifetime_ps": 6.2, "percent_of_heat": 3.2}, {"branch": 7, "at": "q = (2/5, 2/5, 2/5)", "equivalent_wavevectors": 8, "frequency_cm-1": 97, "speed_km_per_s": 3.0, "lifetime_ps": 6.2, "percent_of_heat": 3.2}, {"branch": 6, "at": "q = (3/5, 1/5, 1/5)", "equivalent_wavevectors": 24, "frequency_cm-1": 93, "speed_km_per_s": 3.9, "lifetime_ps": 1.0, "percent_of_heat": 2.8}, {"branch": 5, "at": "q = (3/5, 1/5, 1/5)", "equivalent_wavevectors": 24, "frequency_cm-1": 92, "speed_km_per_s": 2.8, "lifetime_ps": 1.9, "percent_of_heat": 2.5}, {"branch": 6, "at": "q = (4/5, 0, 0)", "equivalent_wavevectors": 6, "frequency_cm-1": 106, "speed_km_per_s": 3.2, "lifetime_ps": 4.9, "percent_of_heat": 2.1}], "heat_capacity_weighted_anharmonic_linewidth_percent_of_frequency": 5.7, "cubic_forces_at_classical_thermal_displacements_percent_of_harmonic": 10, "four_phonon_percent_of_heat_carrying_phonons_scattering": 15, "tunnelling_percent_of_conductivity": 42}, "ground_state": {"method": "r²SCAN+U", "program": "dft", "energy_above_hull_meV_per_atom": 0, "magnetic_order": "antiferromagnetic"}, "notes_on_the_results": {"notes": ["The forces are those of the antiferromagnetic state that was calculated, at 0 K. Its spins or orbitals then have less symmetry than the crystal, so the fit averages the force constants over their domains, and misses the harmonic forces by 0.9%. Heat that the spins carry is left out, and so is their scattering of phonons. That scattering would lower the lattice's part, above all where the spins are disordered. In our test at 300 K, MnF₂, MnO and MnTe, and NiO and Fe₂O₃ with a U, came out at 0.7 to 1.4 times their measured conductivities, but Cr₂O₃ at 3.4 times.", "The conductivity would be 25% higher without four-phonon scattering, and unchanged in the relaxation-time approximation.", "Our own correction for the longest sound waves, which phono3py's mesh samples poorly, gives 4% of the conductivity.", "The grains' walls are taken to scatter every phonon. The conductivity in grains includes 0.93 W/(m K) of tunnelling, which was calculated again with the walls' scattering added to the modes' widths.", "Tunnelling isn't calculated again for the mean values without four-phonon scattering and with one isotope of each element, but is held at 0.93 W/(m K).", "By the fitted force constants, the lowest optical mode at Γ is 51 cm⁻¹, with 58% of its kinetic energy on Cr and 40% on Cl; and the lowest mode of the waves that double the cell, at X, is 49 cm⁻¹, moving the atoms mostly across the wavevector, with 62% of its kinetic energy on Cr and 33% on Cl. A mode can be low because its atoms are heavy, so these shares needn't show which atom is held most loosely.", "At 300 K its phonons are strongly damped. Heat then also shifts their frequencies, which is left out, and can change the value by a third or more.", "A separate calculation of its harmonic spectrum, by frozen waves, found no imaginary mode at its own wavevectors.", "The remaining notes are on the crystal's structure and ground state.", "The lowest calculated mixture of competing phases rests on the fitted energy of Cr, with which that metal's compounds are usually off by 0.1 eV for each of its atoms, and seldom by over 0.3. Alloys and other metal-rich compounds of Cr are left out in r²SCAN+U, and one of them might lower the mixture."]}, "run_times": {"this_property": ["Drawing of randomly displaced supercells: 5 s on 4 vCPUs (AMD EPYC).", "r²SCAN+U single point, 34 runs (spin-polarised): from 19 s (144 atoms, 2 k-points) to 2.6 min (240 atoms, 4 k-points) on 16 vCPUs (AMD EPYC), summing to 36 min.", "PBEsol+U single point, 2 runs (48 atoms, 3×3×3 k-mesh, spin-polarised): 13 to 16 s each on 16 vCPUs (AMD EPYC).", "PBEsol+U search for the lowest filling of the orbitals (48 atoms, 9 k-points, spin-polarised, light settings): 26 s on 4 vCPUs (AMD EPYC).", "PBEsol+U relaxation, 2 runs (48 atoms, spin-polarised): 38 s (3×3×3 k-mesh, 7 steps) and 38 s (108 k-points, 2 steps) on 16 vCPUs (AMD EPYC).", "PBEsol+U single point with band energies, 2 runs (48 atoms, 108 k-points, spin-polarised): 68 s (bands at 44 k-points) and 74 s (bands at 51 k-points) on 16 vCPUs (AMD EPYC).", "PBEsol+U DFPT permittivity and Born charges with their ground state (48 atoms, 50 k-points, further k-points of its own for the field's response, spin-polarised): 3.3 min on 16 vCPUs (AMD EPYC).", "phono3py and FourPhonon, phonon Boltzmann transport with three-phonon scattering and randomly sampled four-phonon processes, after a fit of force constants to given forces (48 atoms, 125 three-phonon q-points): 3.8 min on 16 vCPUs (AMD EPYC).", "Together these used 13 vCPU-hours."]}}